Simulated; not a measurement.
{"film": "amorphous Ga₂O₃", "defect": "one Cl in place of an O", "method": "Plane-wave PAW DFT in our DFT code, at the one k-point (¼, ¼, ¼) and at the film's own fixed lattice. r²SCAN found the structures, with the middle of a smooth cutoff at 330 eV in the searches and then at 540 eV. HSE06, DD-PBE0 and HISS are single points at those structures, at 510 eV. DD-PBE0 has 1/ε∞ = 0.307 of exact exchange, by the film's calculated ε∞, and HISS is a double range-separated hybrid. An even number of electrons was relaxed without spin, and then tested for a lower magnetic state in r²SCAN, but not in the hybrids. \"HSE06, relaxed\" is no single point, but has each structure converged again in HSE06. At each charge DFT relaxed starting structures about the site. Where a first round of those gave a form of the wanted sort, with an even number of electrons, a learned potential proposed more. The lowest form of that sort was taken, which needn't be the lowest in the cell. Where hops were searched, it then settled, step by step, into any lower minimum that it reaches with its charge kept, either over less than 0.2 eV or, if that minimum is no hop away, by a way no higher than its lowest hop. The film wasn't annealed about it. At +1 it's the ion Cl⁻ at the chosen O's site, or within 2.5 Å of it. At −1, r²SCAN searched for a form that traps two further electrons on metals, of which one lies within 4.2 Å of that site or of the ion. Where there is none, or the level (+1/−1) lies over the conduction edge, it's a shallow donor as far as this search shows, and any such trap is at most metastable. Its starts had the ion at or beside its site, so that form and level are for an ion that has had no time to diffuse away. Parting into a neutral vacancy and a distant ion is often lower, and is estimated apart, where both were calculated. That adds the vacancy's formation energy to that of the added ion that is its cell's lowest in r²SCAN, with no interaction or barrier. Charge 0 wasn't searched, since all three traps of one electron that we tested gave it to the band in a larger cell. A hop moves the defect by over 1.5 Å, or changes which anions are bonded to each other. It keeps its charge all the way, and in r²SCAN has a barrier back of at least 0.15 eV. Ways on which the charge leaves for a band weren't aimed at, and don't count. A move of under 2.5 Å counts only if the ion both loses a metal and gains one. Changing places with an O was hardly searched. A hop may only cross the void that it's in, and leaving that can take several times as much, so the lowest doesn't show how mobile it is. Its hops were aimed at places between the film's atoms. Most leave its own site vacant, though an O may move in. Those by way of a second vacancy, which may be far lower, weren't searched. A hop's barrier is r²SCAN's highest saddle over the start, with no zero-point energy or correction for images. Where it has several, those within 0.1 eV of that one were tested too, and some lower ones, as where its prefactor is large. Its rate adds the waiting time over any of them that lengthens the wait by a quarter or more in some method. An untested one may still be the slowest. A rate is along that one way, and counts no time in any minimum but the start. A hop's end may fall further. A single hop may be undone, so these aren't the activation energies of diffusion. Rates are from harmonic transition-state theory with quantum modes and no thermal expansion, times Skodje and Truhlar's tunnelling factor for a parabolic barrier. A prefactor is one saddle's rate divided by exp(−barrier/kT), so it includes the zero-point energy, which the barrier leaves out. Every method's rate has r²SCAN's prefactor, in which any other mode within 15 cm⁻¹ of zero counts as 15. A hop is a site's lowest of its sort in r²SCAN, even where the defect would sooner ionise. A site has no value where none of that sort was converged, and may have none where its search suggests a lower one, so those that have one needn't be typical. Nor has it one in a method in which the hop is shallow, with a filled level at its start or a counted saddle over the conduction edge or within 0.3 eV of it. Of a site's hops that end with the same sort of bonds among anions, only the lowest counts, and none does where a lower way was left unjoined. Two sites that lead to one form and hop count once. Each quantity is over the sites that have it in all the methods shown, if there are at least four, and a method that lacks over a fifth of its sites isn't shown. Any groups are by the metals about the defect's anion at the start.", "film's_making": "The film is modelled by 8 cubic, periodic and stoichiometric cells of 180 atoms, with no surface and no hydrogen of their own. A learned potential cooled each from a melt, at 10 K/ps from 1,900 to 700 K, at no pressure. r²SCAN relaxed the cells to zero pressure, though a cube keeps a shear stress of about 1 GPa, and aged them: it put a vacancy (neutral, and +2) or a proton at each O, or a hydride beside each metal atom, relaxed, undid that and relaxed again, and kept any form that was over 0.04 eV lower with no O–O or metal–metal bond. A wider search can still find lower ones. A sputtered or ALD film isn't made so, and its structure may differ.", "known_errors": {"hops": "At 14 sites of seven such defects in two compositions, r²SCAN's search was repeated with about twice the starts and paths. Two, of F and Cl in an O's place, found lower starts and hadn't ended. Of the others' 14 lowest barriers, eight stayed within 0.05 eV, and six fell, by 3 to 23%, so a lower hop is often missed. Converged again in cells four times as large, in r²SCAN at the lower cutoff, 13 barriers moved by 0.06 eV (root mean square; 4% of their mean), and one of them by about 20%. Another, which moves 26 atoms, didn't converge there. At the same structures, 94 r²SCAN barriers, none of them O₂'s, differed in VASP by 0.05 eV (root mean square; 4% of their mean), and the oxide ion's by 9%. Against the RPA at the same structures, 131 barriers of F, Cl, N₂ and the oxide ion differed by 8% in r²SCAN, 4% in HSE06, 5% in DD-PBE0 and 14% in HISS (root mean squares, over their mean of 1.3 eV). These defects' prefactors weren't tested, and nor was the harmonic approximation."}, "lab_check": {"hops": "We know of no measured barrier or rate that is surely this defect's, so these values are unchecked."}, "density_g/cm³": 5.26, "sites": "8 in 8 cells, each an O that was chosen at random, apart from its cell's others", "of_which_are_in_a_lower_form_of_their_cell,_to_which_the_defect_led,_and_needn't_be_typical": 1, "sites_at_which_a_hop_was_found,_by_charge": {"+1": 8}, "the barrier of the lowest hop found at charge +1 (Cl moves to another place), in eV": {"sites": 8, "mean": {"r²SCAN": 1.2, "HSE06": 1.22, "DD-PBE0": 1.26, "HISS": 1.35, "HSE06, relaxed": 1.22}, "standard_deviation": {"r²SCAN": 0.61, "HSE06": 0.62, "DD-PBE0": 0.64, "HISS": 0.68, "HSE06, relaxed": 0.62}, "least": {"r²SCAN": 0.26, "HSE06": 0.32, "DD-PBE0": 0.38, "HISS": 0.51, "HSE06, relaxed": 0.32}, "most": {"r²SCAN": 2.1, "HSE06": 2.11, "DD-PBE0": 2.17, "HISS": 2.3, "HSE06, relaxed": 2.11}}, "log10 of the rate per second of the lowest hop found at charge +1 (Cl moves to another place), at 100 °C": {"sites": 8, "mean": {"r²SCAN": -2.6, "HSE06": -2.9, "DD-PBE0": -3.4, "HISS": -4.6, "HSE06, relaxed": -2.9}, "standard_deviation": {"r²SCAN": 7.6, "HSE06": 7.8, "DD-PBE0": 8.0, "HISS": 8.6, "HSE06, relaxed": 7.8}}, "log10 of the rate per second of the lowest hop found at charge +1 (Cl moves to another place), at 250 °C": {"sites": 8, "mean": {"r²SCAN": 2.0, "HSE06": 1.8, "DD-PBE0": 1.4, "HISS": 0.6, "HSE06, relaxed": 1.8}, "standard_deviation": {"r²SCAN": 5.2, "HSE06": 5.4, "DD-PBE0": 5.6, "HISS": 6.0, "HSE06, relaxed": 5.4}}, "log10 of the rate per second of the lowest hop found at charge +1 (Cl moves to another place), at 400 °C": {"sites": 8, "mean": {"r²SCAN": 4.6, "HSE06": 4.4, "DD-PBE0": 4.1, "HISS": 3.5, "HSE06, relaxed": 4.4}, "standard_deviation": {"r²SCAN": 3.9, "HSE06": 4.0, "DD-PBE0": 4.2, "HISS": 4.5, "HSE06, relaxed": 4.0}}}